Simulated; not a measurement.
{"formula": "AgRhF7", "space_group": "Pnma", "property": "refractive index and optical absorption", "method": {"name": "r²SCAN by independent particles, moved to HSE06's gap, without excitons, local fields, phonons or spin–orbit coupling", "program": "dft", "known_error": "We have no test on magnets, and in our tests on 54 other crystals with direct gaps over 1.2 eV, it missed the refractive index measured below the gap by 3% on average."}, "notes": ["The onsets share the error of HSE06's gap. In our one test on a magnet of a 4d or 5d metal HSE06's gap was about 2 eV wider than the measured one, and in 44 magnetic insulators of 3d metals it missed by 0.7 eV on average.", "Coordinates of k are in the reciprocal axes of the conventional cell.", "The remaining notes are on the crystal's structure and ground state.", "r²SCAN can choose the wrong magnetic order, or give one to a crystal that really has none."], "caution": "Some of these results are doubtful; see the notes after them.", "structure": {"cell": {"a": 7.724, "b": 7.001, "c": 10.174}, "sites": [["Ag", "4c", 0.1489, 0.25, 0.2435], ["Rh", "4c", 0.307, 0.25, 0.5587], ["F", "4c", 0.0259, 0.25, 0.0149], ["F", "4c", 0.0928, 0.25, 0.6306], ["F", "4c", 0.4014, 0.25, 0.1898], ["F", "8d", 0.1182, 0.5631, 0.1808], ["F", "8d", 0.2385, 0.066, 0.4343]], "relaxed_in": "r²SCAN", "starting_structure": "a guess, made by putting other elements into another crystal's structure, and relaxing or resizing it with learned potentials"}, "values": {"refractive_index_at_long_wavelengths": 2.09, "electronic_permittivity": 4.38, "refractive_index_at_589_nm": 2.84, "refractive_index_at_589_nm_by_polarisation": {"along a": 3.38, "along b": 2.37, "along c": 2.81}, "birefringence_at_long_wavelengths": 0.484, "birefringence_at_589_nm": 1.007, "abbe_number": null, "onset_of_direct_absorption_at_1_per_μm_eV": 1.96, "onset_above_band_gap_eV": 0.01, "onset_of_direct_absorption_at_10_per_μm_eV": 2.07, "direct_absorption_at_589_nm_per_μm": 16, "efficiency_of_an_ideal_solar_cell_0.5_μm_thick_by_direct_absorption_percent": 23.5}, "ground_state": {"method": "r²SCAN", "program": "dft", "energy_above_hull_meV_per_atom": 0, "magnetic_order": "antiferromagnetic"}, "notes_on_the_results": {"notes": ["Every transition is moved up by 1.59 eV, which makes the least direct gap 1.95 eV, as in HSE06. That is also its band gap.", "The transition across r²SCAN's least direct gap, at the zone-boundary point k = (0.5, 0, 0), is weak: its Kane energy 2|p|²/m is 0.02 eV, as a mean over polarisations (0.00 along a, 0.00 along b and 0.06 along c). No transition at that point up to 3.0 eV higher has a mean Kane energy of 1 eV.", "The polarisations' onsets lie close together: their spread, from where one reaches 1 per μm to where all do, is 0.07 eV.", "Up to 9 eV, the mean ε₂, smoothed by 0.1 eV, has 6 peaks, of which the lowest in energy and the most prominent are 2.8 at 2.2 eV, 8.9 at 2.7 eV, 4.8 at 4.5 eV and 2.4 at 7.5 eV.", "Light of 589 nm lies above the direct gap, so the index there is the real part of a complex one, which we haven't tested and which can change fast with the wavelength. The mean index rises by 1.0242 from 656 to 486 nm, for an Abbe number of 1.8, which doesn't count, since the crystal absorbs at or near those wavelengths.", "Sunlight (AM1.5G) offers 15.7 mA/cm² above the band gap of 1.95 eV, of which a film 500 nm thick on a mirror, with no reflection at its front, absorbs 15.4. With only the radiative loss of a perfect absorber with that gap, a film's efficiency would be 23.5%. That is as uncertain as the absorption near the edge.", "The shift exceeds the gap that it corrects, so the strength of the absorption near the edge is uncertain. Where that absorption is strong, the index is uncertain too, even at long wavelengths. In a magnet one shift for all transitions is crude, and those within an ion's own shell, which colour many such crystals, are missing.", "The remaining notes are on the crystal's structure and ground state.", "Without a U, the gap in r²SCAN of a compound with moments on an open d shell can be several times too narrow.", "The ground state leaves out spin–orbit coupling, which is strong on Rh, and can change or remove the moments, and with them the order and any gap."]}, "run_times": {"this_property": ["HSE06 single point with band energies (36 atoms, 18 k-points, bands at 6 k-points, spin-polarised): 91 s on 32 vCPUs (AMD EPYC).", "r²SCAN single point with independent-particle optics (36 atoms, 72 k-points, 36-point k-mesh for the optics, 304 bands, k·p interpolation between the k-points, spin-polarised): 2.5 min on 16 vCPUs (AMD EPYC).", "r²SCAN single point with independent-particle optics (36 atoms, 72 k-points, 1 k-point for the optics, 62 empty bands, spin-polarised): 2.4 min on 16 vCPUs (AMD EPYC).", "Together these used 2.1 vCPU-hours."]}}